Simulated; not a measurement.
{"formula": "Sr2CaPt2", "space_group": "P4/mbm", "property": "electric field gradients and quadrupole couplings", "method": {"name": "r²SCAN", "program": "dft", "known_error": "These runs use's own PAW data, which differ from the ground state's."}, "notes": ["The gradients are for atoms at rest. Vzz is the tensor's principal value of largest size. A coupling is the size of eQVzz/h, for the isotope's tabulated quadrupole moment Q (Stone, IAEA, INDC(NDS)-0833, 2021).", "Spin–orbit coupling is left out, which can move the gradients at and beside Pt. In our tests it moved some heavy elements' by next to nothing, and Bi's in Bi₂Se₃ by over half.", "We haven't compared a gradient at Pt with measurement, so the known error doesn't cover it."], "caution": "Some of these results are doubtful; see the notes after them.", "values": {"sites": {"Sr": {"Vzz_1e21_V_per_m2": 5.76, "asymmetry": 0.49, "isotope": "87Sr", "quadrupole_coupling_size_MHz": 42.5, "highest_NQR_line_MHz": 6.95}, "Ca": {"Vzz_1e21_V_per_m2": 2.89, "asymmetry": 0.0, "isotope": "43Ca", "quadrupole_coupling_size_MHz": 2.85, "highest_NQR_line_MHz": 0.61}, "Pt": {"Vzz_1e21_V_per_m2": -17.9, "asymmetry": 0.05, "Vzz_axis": "at right angles to c (towards a neighbouring Pt)"}}}, "structure": {"cell": {"a": 7.863, "c": 4.434}, "sites": [["Sr", "4g", 0.1659, 0.6659, 0], ["Ca", "2b", 0, 0, 0.5], ["Pt", "4h", 0.3743, 0.8743, 0.5]], "relaxed_in": "r²SCAN", "starting_structure": "a calculated one from the Alexandria database"}, "ground_state": {"method": "r²SCAN", "program": "dft", "energy_above_hull_meV_per_atom": 42, "magnetic_order": "none"}, "notes_on_the_results": {"notes": ["Among the atoms of Pt, Vzz lies along 2 different directions.", "By Löwdin's projections in the DFT code, Pt's d orbitals hold 9.23 electrons, and dxy + dx²−y² − (dxz + dyz)/2 − dz² is +0.02, with z along the axis of Vzz. These counts move charge from anions to cations, so they compare only between sites with like neighbours, and to about 0.03 electron. A positive imbalance makes Vzz more positive, but uneven p orbitals, which aren't counted, often outweigh it.", "The gradient at Pt is what is left of large parts that cancel.", "At Sr and Ca, a coarser mesh of k-points may change the gradient by up to a quarter, or by 0.04 × 10²¹ V/m² where it is small."]}, "run_times": {"this_property": ["r²SCAN single point with electric field gradients (10 atoms, 1,440 k-points): 53 s on 4 vCPUs (Intel Xeon).", "r²SCAN single point with electric field gradients on a coarser k-mesh as a check (10 atoms, 686 k-points): 88 s on 4 vCPUs (Intel Xeon).", "r²SCAN single point (10 atoms, 350 k-points): 27 s on 4 vCPUs (AMD EPYC).", "Together these used 11 vCPU-minutes."]}}